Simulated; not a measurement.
{"formula": "Ti2CuGa3", "space_group": "Fmmm", "property": "electric field gradients and quadrupole couplings", "method": {"name": "r²SCAN", "program": "dft", "known_error": "In our tests on 74 crystals, 83 quadrupole couplings of various elements lay typically 10% from the measured ones, and within 25% four times in five, though small ones can be far off."}, "notes": ["The gradients are for atoms at rest. Vzz is the tensor's principal value of largest size. A coupling is the size of eQVzz/h, for the isotope's tabulated quadrupole moment Q (Stone, IAEA, INDC(NDS)-0833, 2021). A site's number counts its element's sites in the structure's order."], "caution": "Some of these results are doubtful; see the notes after them.", "structure": {"cell": {"a": 5.878, "b": 8.357, "c": 14.503}, "sites": [["Ti", "8f", 0.25, 0.25, 0.25], ["Ti", "8g", 0.247, 0, 0], ["Cu", "8i", 0, 0, 0.3335], ["Ga", "8i", 0, 0, 0.1705], ["Ga", "16m", 0, 0.2442, 0.4148]], "relaxed_in": "r²SCAN", "starting_structure": "a calculated one from the Alexandria database"}, "values": {"sites": {"Ti1": {"Vzz_1e21_V_per_m2": -6.38, "asymmetry": 0.31, "isotope": "49Ti", "quadrupole_coupling_size_MHz": 38.1, "highest_NQR_line_MHz": 8.08}, "Ti2": {"Vzz_1e21_V_per_m2": -5.89, "asymmetry": 0.31, "isotope": "49Ti", "quadrupole_coupling_size_MHz": 35.2, "highest_NQR_line_MHz": 7.46}, "Cu": {"Vzz_1e21_V_per_m2": -0.13, "asymmetry": 0.98, "isotope": "63Cu", "quadrupole_coupling_size_MHz": 0.718, "highest_NQR_line_MHz": 0.413}, "Ga1": {"Vzz_1e21_V_per_m2": 4.91, "asymmetry": 0.77, "isotope": "69Ga", "quadrupole_coupling_size_MHz": 20.3, "highest_NQR_line_MHz": 11.1}, "Ga2": {"Vzz_1e21_V_per_m2": 5.46, "asymmetry": 0.76, "isotope": "69Ga", "quadrupole_coupling_size_MHz": 22.6, "highest_NQR_line_MHz": 12.3}}}, "ground_state": {"method": "r²SCAN", "program": "dft", "energy_above_hull_meV_per_atom": 29, "magnetic_order": "none"}, "notes_on_the_results": {"notes": ["At Cu, a coarser mesh of k-points changes the gradient by 13%.", "By Löwdin's projections, Cu's d orbitals hold 9.68 electrons, and dxy + dx²−y² − (dxz + dyz)/2 − dz² is −0.06, with z along the axis of Vzz. These counts move charge from anions to cations, so they compare only between sites with like neighbours, and to about 0.03 electron. A positive imbalance makes Vzz more positive, but uneven p orbitals, which aren't counted, often outweigh it.", "At Ti1, Ti2, Ga1 and Ga2, a coarser mesh of k-points may change the gradient by up to a quarter, or by 0.04 × 10²¹ V/m² where it is small.", "Where the asymmetry is near 1, Vzz's sign and axis say little."]}, "run_times": {"this_property": ["r²SCAN single point with electric field gradients (12 atoms, 1,152 k-points): 36 s on 16 vCPUs (Intel Xeon).", "r²SCAN single point with electric field gradients (12 atoms, 504 k-points): 49 s on 4 vCPUs (Intel Xeon).", "r²SCAN single point (12 atoms, 504 k-points): 33 s on 4 vCPUs (AMD EPYC).", "Together these used 15 vCPU-minutes."]}}